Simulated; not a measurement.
{"formula": "CoPtCl6", "space_group": "C2/c", "property": "Bader charges", "method": {"name": "r²SCAN+U+rVV10 (U = 2.3 eV on Co), with Bader's analysis of the density", "program": "our DFT code", "known_error": "In our tests on over 100 crystals, our DFT code's and VASP's mean charges of an element differed by 0.01 e in the median, and by about 0.3 e at most, in perchlorates, where our DFT code's match a calculation with all the electrons."}, "notes": ["A Bader charge is not an oxidation state: in a salt it's usually smaller, and in an alloy it also counts how the atoms share the space.", "Our own script averages the atoms' charges, and gives any maximum of the density on a bond between two like atoms of a non-metal or metalloid to those atoms.", "The values leave out spin–orbit coupling.", "The remaining notes are on the crystal's structure and ground state.", "The crystal's structure is within 0.1 Å of space group P-31c.", "In our tests on five chlorides and bromides, the gap in r²SCAN with a U was up to 1.5 eV too narrow.", "r²SCAN+U+rVV10 can choose the wrong magnetic order, or give one to a crystal that really has none.", "With a U, an order of the d orbitals can distort a crystal far more than it really does."], "values": {"mean_charges_e": {"Co": 1.26, "Pt": 1.07, "Cl": -0.39}, "mean_basin_volumes_Å3": {"Co": 10.4, "Pt": 14.2, "Cl": 26.0}}, "structure": {"cell": {"a": 6.042, "b": 10.537, "c": 11.353, "beta": 90.42}, "sites": [["Co", "4e", 0, 0.0004, 0.25], ["Pt", "4e", 0, 0.3333, 0.25], ["Cl", "8f", 0.1473, 0.1738, 0.3691], ["Cl", "8f", 0.1654, 0.4881, 0.3686], ["Cl", "8f", 0.1856, 0.1617, 0.8679]], "relaxed_in": "r²SCAN+U+rVV10 (U = 2.3 eV on Co)", "starting_structure": "a guess, made by putting other elements into another crystal's structure, and relaxing or resizing it with learned potentials"}, "ground_state": {"method": "r²SCAN+U+rVV10", "program": "our DFT code", "energy_above_hull_meV_per_atom": 0, "magnetic_order": "antiferromagnetic"}, "notes_on_the_results": {"notes": ["The remaining notes are on the crystal's structure and ground state.", "The crystal's relaxation began in space group P-31c with 16 atoms in the primitive cell, and didn't keep that symmetry."]}, "run_times": {"this_property": ["Our DFT code, r²SCAN+U+rVV10 single point with Bader charges (16 atoms, 108 k-points, spin-polarised): 52 s on 16 vCPUs (AMD EPYC)."]}}